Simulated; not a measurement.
{"formula": "Ag3BeF5", "space_group": "I4/mcm", "property": "relaxed structure and formation energy", "method": {"name": "r²SCAN", "program": "dft", "known_error": "On oxides and halides in our tests, it missed measured formation enthalpies by 0.07 eV per atom and volumes by 1% on average. Its competing phases and elements may have used any of our builds. Put on one zero, their energies agreed within 0.13 meV per atom in nine of ten, but about one magnetic run in fifty ended in another state."}, "notes": ["A learned potential took the relaxation's first steps, and DFT finished it. No distortion of lower symmetry was looked for, except any that an order of spins or orbitals brings, so the crystal may be unstable against one.", "The hull is built from a list of measured and predicted phases of these elements, in the same method. Most of those were relaxed by a learned potential and then loosely by DFT, which in a few left the potential's cell as it was.", "In our tests the cohesive energies of 22 transition metals missed by 0.4 eV per atom on average, and a compound carries its elements' errors in proportion.", "A label such as Ag1 counts that element's sites, in the structure's order.", "The formation energy is relative to fcc Ag, hcp Be and F₂ molecules.", "Our list of phases has no other structure of this formula, so none was compared.", "r²SCAN puts Cu's and Ag's filled d levels too high, so such a compound's gap is typically 1 to 2 eV too narrow, and can close."], "structure": {"cell": {"a": 6.375, "c": 11.058}, "sites": [["Ag", "4a", 0, 0, 0.25], ["Ag", "8h", 0.1643, 0.6643, 0], ["Be", "4b", 0, 0.5, 0.25], ["F", "4c", 0, 0, 0], ["F", "16l", 0.1377, 0.6377, 0.3338]], "relaxed_in": "r²SCAN", "before_relaxation": {"source": "a calculated one from the Alexandria database", "space_group": "I4/mcm", "cell": {"a": 6.51, "c": 11.344}, "sites": [["Ag", "4a", 0, 0, 0.25], ["Ag", "8h", 0.166, 0.666, 0], ["Be", "4b", 0, 0.5, 0.25], ["F", "4c", 0, 0, 0], ["F", "16l", 0.1361, 0.6361, 0.333]]}}, "values": {"formation_energy_eV_per_atom": -1.949, "energy_above_hull_meV_per_atom": 2, "cohesive_energy_eV_per_atom": 3.82, "band_gap_eV": 1.31, "gap_is_direct": true, "least_direct_gap_eV": 1.31, "density_g_per_cm3": 6.32, "volume_Å3_per_atom": 12.48, "magnetic_order": "none", "dimensions_of_bonding": 3, "is_polar": false, "nearest_neighbours_Å": {"Be–F": 1.55, "Ag–F": 2.38}, "neighbours": {"Ag1": "10 F (8 at 2.64 and 2 at 2.76 Å)", "Ag2": "8 F (2 at 2.38, 2 at 2.56 and 4 at 2.67 Å) and 1 Ag at 2.96 Å", "Be": "4 F at 1.55 Å [BeF₄ tetrahedron]", "F1": "6 Ag (4 at 2.38 and 2 at 2.76 Å)", "F2": "1 Be at 1.55 Å and 5 Ag (1 at 2.56, 2 at 2.64 and 2 at 2.67 Å)"}, "shortest_distances_of_other_pairs_Å": {"Ag–Be": 3.14}, "lowest_mixture_of_other_formulas": [{"formula": "Ag2BeF4", "space_group": "Pnma", "share_of_atoms": 0.778, "formation_energy_eV_per_atom": -2.177, "structure_is_by_analogy": true}, {"formula": "AgF", "space_group": "P6_3/mmc", "share_of_atoms": 0.222, "formation_energy_eV_per_atom": -1.159, "structure_is_from": "our own calculations"}], "energy_above_that_mixture_meV_per_atom": 2}, "notes_on_the_results": {"notes": ["Through its 10 F, Ag1 shares faces with 8 Ag, edges with 4 Ag and 4 Be, and corners with 10 Ag. Through its 8 F, Ag2 shares faces with 9 Ag, edges with 2 Be, and corners with 6 Ag and 2 Be. Through its 4 F, Be shares edges with 8 Ag, and corners with 4 Ag.", "The AgF in the mixture lies 20 meV per atom below a measured form, which is in space group Fm-3m (COD 9008598).", "The relaxed crystal is itself among the listed phases, one from Alexandria.", "No moments survive from a start with parallel spins.", "The band gap is direct, at Γ."]}, "run_times": {"relaxation_and_ground_state": ["The learned potential PET-MAD, first guess at the structure, which DFT may not use (18 atoms): 27 s on 4 vCPUs (AMD EPYC).", "r²SCAN single point (18 atoms, 75 k-points, spin-polarised): 14 s on 4 vCPUs (Intel Xeon).", "r²SCAN relaxation (18 atoms, 75 k-points, 7 steps): 22 s on 4 vCPUs (Intel Xeon).", "r²SCAN relaxation (18 atoms, 200 k-points, 2 steps): 9 s on 16 vCPUs (Intel Xeon).", "r²SCAN single point with band energies, 2 runs (18 atoms, 36 k-points): 9 s (bands at 3 k-points) and 22 s (bands at 49 k-points) on 4 vCPUs (Intel Xeon).", "Together these used 8.7 vCPU-minutes."]}}